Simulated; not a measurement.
{"formula": "Hf3Fe2Ni", "space_group": "P4/mmm", "property": "magnetic moments under pressure", "method": {"name": "r²SCAN, from cells of slightly less and more volume with the shape and atoms relaxed, at 0 K", "program": "dft", "known_error": "In our tests of r²SCAN on three strongly magnetic metals, the net moment's fall with pressure was within 12% of the measured one in two of them, but three times too small in YFe₂, and in 29 crystals whose d ln m/d ln V was 1 or more, another meta-GGA found no magnetic order in half, and typically differed by a factor of two in the rest."}, "notes": ["The values leave out spin–orbit coupling.", "The remaining notes are on the crystal's structure and ground state.", "r²SCAN puts the magnetic metals Cr, Fe and Co too low in energy beside many of their compounds, so one that has been made can seem unstable, most of all where that element is among its competing phases.", "r²SCAN can give a metal moments that are too large, or that the real one lacks, and can choose the wrong order."], "values": {"log_moment_slope_with_log_volume": 2.64, "hydrostatic_bulk_modulus_GPa": 153}, "structure": {"cell": {"a": 3.164, "c": 9.422}, "sites": [["Hf", "1a", 0, 0, 0], ["Hf", "2g", 0, 0, 0.3297], ["Fe", "2h", 0.5, 0.5, 0.1707], ["Ni", "1d", 0.5, 0.5, 0.5]], "relaxed_in": "r²SCAN", "starting_structure": "a calculated one from the Alexandria database"}, "ground_state": {"method": "r²SCAN", "program": "dft", "energy_above_hull_meV_per_atom": 64, "magnetic_order": "ferromagnetic"}, "notes_on_the_results": {"notes": ["With 2% less and more volume (steps of 0.02 in ln V), and the shape and atoms relaxed, in the same magnetic order, the pressure changes by +3.20 and −2.92 GPa, which is a bulk modulus of 153 GPa. Each 1% of volume changes a by 0.33% and c by 0.33%.", "The integral of the spin density's size, which is 0.75 μB per atom, changes by −5.06% when squeezed and by +5.50% when stretched, so d ln m/d ln V is 2.64. The net moment changes by −0.035 and +0.041 μB per formula unit."]}, "run_times": {"this_property": ["r²SCAN relaxation in a fixed cell, 5 runs (6 atoms, 968 k-points, spin-polarised): from 15 s (4 steps) to 29 s (2 steps) on 16 vCPUs, summing to 99 s."]}}